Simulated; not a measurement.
{"formula": "V2NiRh9", "space_group": "P4/mmm", "property": "altermagnetism and spin splitting", "method": {"name": "r²SCAN", "program": "dft", "known_error": "Its classing of a given order agreed with a second analysis for all 137 antiferromagnets in our tests, so it is as sure as the calculated order and structure."}, "notes": ["In the calculated order, spins are opposed in half of the Ni–Ni pairs at 3.77 Å and in all at 5.33 Å. The real crystal's pattern can be another.", "The remaining notes are on the crystal's structure and ground state.", "r²SCAN can give a metal moments that are too large, or that the real one lacks, and can choose the wrong order."], "values": {"is_altermagnet": false, "largest_spin_moment_within_a_sphere_μB": 0.7}, "structure": {"cell": {"a": 3.766, "c": 11.267}, "sites": [["V", "2g", 0, 0, 0.3282], ["Ni", "1a", 0, 0, 0], ["Rh", "1c", 0.5, 0.5, 0], ["Rh", "2e", 0, 0.5, 0.5], ["Rh", "2h", 0.5, 0.5, 0.3339], ["Rh", "4i", 0, 0.5, 0.1685]], "relaxed_in": "r²SCAN", "starting_structure": "a calculated one from the Alexandria database"}, "ground_state": {"method": "r²SCAN", "program": "dft", "energy_above_hull_meV_per_atom": 19, "magnetic_order": "antiferromagnetic"}, "notes_on_the_results": {"notes": ["It isn't an altermagnet, since a translation takes one spin's atoms to the other's, which makes the two spins' bands the same at every k-point. None of the orders that were searched is one."]}}